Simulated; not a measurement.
{"formula": "AgAu3Ga2", "space_group": "C2/c", "property": "orbital make-up of the electronic states", "method": {"name": "r²SCAN, with Löwdin's projections of the states", "program": "our DFT code", "known_error": "In our tests on 61 crystals, our DFT code and VASP agreed within 0.05 eV on a centre and 1 point on a share nine times in ten, but another choice of orbitals often changes a share by 10 to 60% of itself, and typically moves a centre by 0.1 eV, or by 0.3 for an early metal's d and 0.7 for a metal's p."}, "notes": ["Our DFT code projects the states on free atoms' orbitals, made orthogonal by Löwdin's method, and our own script averages over energy, so counts and shares are approximate.", "A shell's centre is the mean energy of the middle 80% of its filled states, over all its element's atoms, and its marks are the means around their 10% and 90% points. Its count includes its share of the bonds, so a formally empty shell has one too.", "Energies are from the Fermi level, and states are counted down to −12 eV, or −17 for Ga 4s and Ga 4p. A shell may have gaps between its marks, so its centre is a mean and needn't be a level. Weight in a distant band can pull a mark far out, and the centre too.", "Densities of states are of both spins, and are converged to about 5%, except beside narrow peaks and in dips. Those at the Fermi level are averaged over about 0.1 eV, so beside a steep edge they take in its tail.", "The rest of the states lies in shells that aren't named, such as most elements' outer s, or in no orbital, as between the atoms. Most metals' empty p shells aren't projected on, so their neighbours' counts and shares take in part of that weight.", "These states are calculated without spin–orbit coupling, which would split Au 5d."], "structure": {"cell": {"a": 9.466, "b": 10.201, "c": 5.039, "beta": 118.13}, "sites": [["Ag", "4e", 0, 0.071, 0.25], ["Au", "4e", 0, 0.7877, 0.25], ["Au", "8f", 0.1727, 0.4257, 0.663], ["Ga", "8f", 0.219, 0.3257, 0.2338]], "relaxed_in": "r²SCAN", "starting_structure": "a calculated one from the Alexandria database"}, "values": {"filled_shells": {"Ag 4d": {"electrons_per_atom": 9.9, "centre_eV": -4.64, "lower_mark_eV": -6.1, "upper_mark_eV": -3.4}, "Au 5d": {"electrons_per_atom": 9.6, "centre_eV": -4.93, "lower_mark_eV": -6.5, "upper_mark_eV": -3.3}, "Ga 4s": {"electrons_per_atom": 1.3, "centre_eV": -6.67, "lower_mark_eV": -9.8, "upper_mark_eV": -1.2}, "Ga 4p": {"electrons_per_atom": 2.4, "centre_eV": -4.09, "lower_mark_eV": -7.8, "upper_mark_eV": -0.7}}, "states_at_the_fermi_level_per_eV_per_atom": 0.28, "mean_states_per_eV_per_atom_in_ranges_from_the_fermi_level": {"−1.5 to 0 eV": 0.3, "−0.3 to 0 eV": 0.28, "0 to 0.3 eV": 0.26, "0 to 1.5 eV": 0.26}, "shares_at_the_fermi_level_percent": {"Ga 4p": 44, "Au 5d": 14, "Ga 4s": 11, "Ag 4d": 3, "the rest": 28}, "states_at_the_fermi_level_per_eV_per_atom_of_its_element": {"Ag 4d": 0.048, "Au 5d": 0.079, "Ga 4s": 0.092, "Ga 4p": 0.36}}, "ground_state": {"method": "r²SCAN", "program": "our DFT code", "energy_above_hull_meV_per_atom": 74, "magnetic_order": "none"}, "notes_on_the_results": {"notes": ["Within 1.5 eV of the Fermi level the density of states, per eV and atom and averaged over about 0.1 eV, is highest (0.36) at the upper end of that range. Within 1.5 eV of the Fermi level it is lowest (0.23) at +0.90 eV."]}, "run_times": {"this_property": ["Our DFT code, r²SCAN single point with density of states (12 atoms, 288 k-points, 1,500-point k-mesh for the density of states): 2.5 min on 16 vCPUs (Intel Xeon)."]}}